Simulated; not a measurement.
{"formula": "RbLiSnTe2", "space_group": "C2/m", "property": "Bader charges", "method": {"name": "r²SCAN+rVV10, with Bader's analysis of the density", "program": "our DFT code", "known_error": "In our tests on over 100 crystals, our DFT code's and VASP's mean charges of an element differed by 0.01 e in the median, and by about 0.3 e at most, in perchlorates, where our DFT code's match a calculation with all the electrons."}, "notes": ["Sites are numbered by element in the order of the structure's list, and are given only where an element's atoms differ by 0.05 e or more.", "A Bader charge is not an oxidation state: in a salt it's usually smaller, and in an alloy it also counts how the atoms share the space.", "Our own script averages the atoms' charges, and gives any maximum of the density on a bond between two like atoms of a non-metal or metalloid to those atoms.", "The values leave out spin–orbit coupling.", "The remaining notes are on the crystal's structure and ground state.", "Without spin–orbit coupling, a narrow gap in r²SCAN+rVV10 of a compound of Sb, Te, Hg or Tl can be too wide as well as too narrow.", "With spin–orbit coupling a gap in r²SCAN+rVV10 is usually too narrow, so it needn't be nearer the real one than the gap without."], "caution": "The crystal's structure or ground state is in some doubt; see the notes after the results.", "structure": {"cell": {"a": 15.487, "b": 4.401, "c": 10.81, "beta": 112.07}, "sites": [["Rb", "4i", 0.1046, 0, 0.2173], ["Li", "4i", 0.2019, 0, 0.8939], ["Sn", "4i", 0.4347, 0, 0.349], ["Te", "4i", 0.1797, 0, 0.6162], ["Te", "4i", 0.3878, 0, 1.0605]], "relaxed_in": "r²SCAN+rVV10", "starting_structure": "a calculated one from the Alexandria database"}, "values": {"mean_charges_e": {"Rb": 0.8, "Li": 0.87, "Sn": 0.5, "Te": -1.09}, "charges_of_unlike_sites_e": {"Te1": -0.88, "Te2": -1.29}, "mean_basin_volumes_Å3": {"Rb": 30.7, "Li": 3.9, "Sn": 32.1, "Te": 52.0}}, "ground_state": {"method": "r²SCAN+rVV10", "program": "our DFT code", "energy_above_hull_meV_per_atom": 27, "magnetic_order": "none"}, "notes_on_the_results": {"notes": ["The remaining notes are on the crystal's structure and ground state.", "The crystal's relaxation moved far from the starting structure.", "The crystal's strongest bonds, judged by their lengths, formed layers before its relaxation, and now form a three-dimensional network."]}, "run_times": {"this_property": ["Our DFT code, r²SCAN+rVV10 single point with Bader charges (10 atoms, 120 k-points): 17 s on 16 vCPUs (Intel Xeon)."]}}